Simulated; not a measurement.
{"formula": "SrPt2Zn2", "space_group": "I4/mmm", "property": "relaxed structure and formation energy", "method": {"name": "r²SCAN", "program": "our DFT code", "known_error": "On alloys and other crystals with few anions or none in our tests, it missed measured formation enthalpies by 0.05 eV per atom and volumes by 1.5% on average. Its competing phases and elements may have used any of our builds. Put on one zero, their energies agreed within 0.13 meV per atom in nine of ten, but about one magnetic run in fifty ended in another state."}, "notes": ["A learned potential took the relaxation's first steps, and DFT finished it. No distortion of lower symmetry was looked for, except any that an order of spins or orbitals brings, so the crystal may be unstable against one.", "The values with spin–orbit coupling rest on a further run, with no atom moved. All the others leave it out. In our tests on six compounds, our DFT code and VASP differed by 0.01 eV per atom on average in the coupling's effect on the formation energy.", "The hull is built from a list of measured and predicted phases of these elements, in the same method. Most of those were relaxed by a learned potential and then loosely by DFT, which in a few left the potential's cell as it was.", "In our tests the cohesive energies of 22 transition metals missed by 0.4 eV per atom on average, and a compound carries its elements' errors in proportion.", "The states at the Fermi level are averaged over about 0.1 eV.", "The formation energy is relative to fcc Sr (ferromagnetic in r²SCAN, unlike the real metal; the moments lower that metal by about 8 meV per Sr atom), fcc Pt and hcp Zn."], "structure": {"cell": {"a": 4.296, "c": 10.38}, "sites": [["Sr", "2a", 0, 0, 0], ["Pt", "4d", 0, 0.5, 0.25], ["Zn", "4e", 0, 0, 0.3782]], "relaxed_in": "r²SCAN", "before_relaxation": {"source": "a calculated one from the Alexandria database", "space_group": "I4/mmm", "cell": {"a": 4.328, "c": 10.514}, "sites": [["Sr", "2a", 0, 0, 0], ["Pt", "4d", 0, 0.5, 0.25], ["Zn", "4e", 0, 0, 0.3795]]}}, "values": {"formation_energy_eV_per_atom": -0.691, "energy_above_hull_meV_per_atom": 72, "cohesive_energy_eV_per_atom": 3.91, "band_gap_eV": 0.0, "states_at_fermi_level_per_eV_per_atom": 0.34, "unenhanced_sommerfeld_coefficient_mJ_per_K2_per_mol_of_atoms": 0.8, "density_g_per_cm3": 10.55, "volume_Å3_per_atom": 19.16, "magnetic_order": "none", "formation_energy_with_spin_orbit_eV_per_atom": -0.661, "band_gap_with_spin_orbit_eV": 0.0, "states_at_fermi_level_with_spin_orbit_per_eV_per_atom": 0.36, "dimensions_of_bonding": 3, "is_polar": false, "nearest_neighbours_Å": {"Pt–Zn": 2.53, "Sr–Zn": 3.29}, "neighbours": {"Sr": "8 Zn at 3.29 Å and 8 Pt at 3.37 Å", "Pt": "4 Zn at 2.53 Å, 4 Pt at 3.04 Å and 4 Sr at 3.37 Å [distorted cuboctahedron]", "Zn": "4 Pt at 2.53 Å, 1 Zn at 2.53 Å and 4 Sr at 3.29 Å"}, "lowest_mixture_of_other_formulas": [{"formula": "SrPt3Zn2", "space_group": "P6/mmm", "share_of_atoms": 0.4, "formation_energy_eV_per_atom": -0.828, "structure_is_from": "Alexandria"}, {"formula": "SrPt2Zn3", "space_group": "P6/mmm", "share_of_atoms": 0.4, "formation_energy_eV_per_atom": -0.689, "structure_is_by_analogy": true}, {"formula": "SrPtZn", "space_group": "P6_3/mmc", "share_of_atoms": 0.2, "formation_energy_eV_per_atom": -0.778, "structure_is_from": "Alexandria"}], "energy_above_that_mixture_meV_per_atom": 72}, "notes_on_the_results": {"notes": ["Another structure of this formula, one from OQMD in space group I4/mmm too but with its atoms arranged differently, lies 58 meV per atom below the crystal. That structure has a formation energy of −0.748 eV per atom and 19.8 Å³ per atom, and is listed with 5 atoms in its primitive cell. On its own mesh of k-points, that structure's gap is zero in r²SCAN.", "No lower state came from starting with parallel spins."]}, "run_times": {"relaxation_and_ground_state": ["The learned potential PET-MAD, first guess at the structure, which DFT may not use (5 atoms): 16 s on 4 vCPUs (AMD EPYC).", "Our DFT code, r²SCAN single point, 5 runs (5 atoms): from 5 s (400 k-points, spin-polarised, light settings) to 11 s (972 k-points) on 4 vCPUs (AMD EPYC), summing to 39 s.", "Our DFT code, r²SCAN relaxation (5 atoms, 400 k-points, 5 steps): 11 s on 4 vCPUs (AMD EPYC).", "Our DFT code, r²SCAN single point with band energies (5 atoms, 512 k-points, bands at 199 k-points): 18 s on 4 vCPUs (AMD EPYC).", "Our DFT code, r²SCAN single point with density of states (5 atoms, 243 k-points, 1,944-point k-mesh for the density of states): 16 s on 4 vCPUs (AMD EPYC).", "Our DFT code, r²SCAN+SOC single point with density of states (5 atoms, 243 k-points, 1,944-point k-mesh for the density of states): 10 s on 16 vCPUs (AMD EPYC).", "Together these used 9.3 vCPU-minutes."]}}